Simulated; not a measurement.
{"step": "SiI2* → SiI* + I*", "face": "Cu(111)", "about": "Part of a network of reactions for the thermal atomic layer deposition of Cu on itself. The slab was cut from the crystal at rev-vdW-DF2's lattice (a = 3.608 Å), and is 6.2 Å thick, with its lowest 50% of atoms held. In rev-vdW-DF2's tests of this slab with Cl, CO and an adatom, a finer k-mesh than the energies' moved an energy of adsorption by up to 0.02 eV (1.4%), a wider cell (where the site was the same) by 0.03 eV (2.2%), and more held layers by 0.04 eV (3.0%), where the percentages are of those energies' mean size.", "method": "Plane-wave PAW DFT in our DFT code. rev-vdW-DF2 made the structures and vibrations, from starts that learned potentials proposed, and r²SCAN+rVV10, optB88-vdW and RPBE are single points on those structures. optB88-vdW is close kin to rev-vdW-DF2, so their agreement shows little, and RPBE has no dispersion, so it binds large fragments too weakly. A star marks what is adsorbed. Each fragment is alone in its cell on a clean face, where a film that grows is crowded and rough. Energies are electronic, with no zero-point energy unless they say so. The slab is Cu64, with its lowest 32 atoms held, in a cell of 0.90 nm² by 22.5 Å, with a dipole correction. Its k-mesh is 2×2 shifted for structures and 4×4 shifted for energies, which are extrapolated from a Gaussian smearing of 0.2 eV. Each energy had a search for lower electronic states. rev-vdW-DF2's also tested for a magnet, and the other methods have spin only where it found one. Wavenumbers are with the slab held still, so by the reduced mass the stretch of a bond to one of its atoms is too low, by up to about half where that atom is much the lighter. Reactants and products are each at their lowest found, and apart, from runs that aren't among those timed here. Free molecules and solids were relaxed in rev-vdW-DF2 too, in cells and meshes of their own, and each method has one cutoff for them and the slab. Atoms count as bonded within 1.22 times the sum of their covalent radii plus 0.1 Å, and hollows of different stacking aren't told apart.", "search": "The learned potential PET-MAD began 18 scans and 40 guesses with the bonds half made, and refined the lowest. Another learned potential climbed from 32 copies of the lowest tops. DFT tried 2 of the lowest paths, and a lower one may exist. Moves between sites and conformers are taken to be faster than the step. One calculator jumped between all these structures, which is the likely cause of any warning on its trajectory's energy.", "known_errors": ["Against 15 barriers of small molecules on Ru, Rh, Ir and NiAl, derived from measurements (three are those of functionals that match molecular beams, one of them RPBE), the mean absolute error was 0.41 eV (46% of the mean size) in rev-vdW-DF2, 0.50 (55%) in r²SCAN+rVV10, 0.35 (39%) in optB88-vdW and 0.16 (18%) in RPBE. On average rev-vdW-DF2 put the 7 from the gas 0.56 eV (77%) too low, the 5 splittings on the surface 0.29 eV (31%) too low and the 3 recombinations 0.28 eV (22%) too high. In rev-vdW-DF2, 29 differences between them of over 0.2 eV (0.87 on average) were 58% off, and 86% had the right sign. So rev-vdW-DF2 missed our pass mark (0.2 eV and 25%, with differences under 50% off and 85% right in sign). RPBE met it. Trends between faces are barely tested. No measured case had a halogen, a precursor or a large ligand, or was on Mo or a silicide.", "A random 162 steps were searched again on PET-MAD alone, about three times as hard and from another seed. In rev-vdW-DF2 its top was over 0.1 eV lower (about 14% of a typical barrier) in 24, and that much higher in 11. Only 10 of the lower ones were converged saddles that lead to the products, and those were at most 0.5 eV lower.", "As a test of the program alone, VASP made r²SCAN+rVV10 single points on the same structures for 1099 steps of smaller fragments without spin. Its barriers differed from our DFT code's by a mean 0.004 eV (0.6% of their mean size), and by at most 0.03."], "outcome": "In DFT a rough band between a minimum of the reactants and one of the products showed no saddle above both, so the top is the highest minimum on it.", "top_above_the_reactants_eV": {"rev-vdW-DF2": 0.0, "r²SCAN+rVV10": 0.0, "optB88-vdW": 0.0, "RPBE": 0.0, "range": "0.00 eV, of values near zero (0.00 eV without RPBE)"}, "top_above_the_free_molecule_eV": {"rev-vdW-DF2": -2.27, "r²SCAN+rVV10": -2.82, "optB88-vdW": -2.24, "RPBE": -1.32, "range": "1.50 eV, 69% of their mean size (0.58 eV without RPBE)", "signs": "agree"}, "reaction_energy_eV": {"rev-vdW-DF2": -0.47, "r²SCAN+rVV10": -0.65, "optB88-vdW": -0.43, "RPBE": -0.46, "range": "0.22 eV, 44% of their mean size (0.22 eV without RPBE)", "signs": "agree"}, "rates": {"about": "By transition-state theory, at kT/h over the highest in free energy of the top and the two sides, with no tunnelling, diffusion or count of equivalent paths. Where two fragments meet, a constant is per site, and is to be multiplied by both coverages. The adsorbate's atoms vibrate harmonically on a rigid slab, with imaginary modes and those under 50 cm⁻¹ raised to that, which understates the entropy of what is loosely bound.", "°C": [200, 300, 400], "forward": {"rev-vdW-DF2_zero_point_change_to_the_top_eV": 0.0, "rev-vdW-DF2_prefactor_over_the_top_at_300_°C_per_s": "1.2e+13", "log10_rate_constant_per_s": {"rev-vdW-DF2": [13.0, 13.1, 13.1], "r²SCAN+rVV10": [13.0, 13.1, 13.1], "optB88-vdW": [13.0, 13.1, 13.1], "RPBE": [13.0, 13.1, 13.1], "range": [0.0, 0.0, 0.0], "range_without_RPBE": [0.0, 0.0, 0.0]}}, "backward": {"rev-vdW-DF2_zero_point_change_to_the_top_eV": 0.0, "rev-vdW-DF2_prefactor_over_the_top_at_300_°C_per_s": "1.9e+13", "log10_rate_constant_per_s": {"rev-vdW-DF2": [8.2, 9.2, 9.9], "r²SCAN+rVV10": [6.3, 7.6, 8.5], "optB88-vdW": [8.6, 9.5, 10.1], "RPBE": [8.3, 9.3, 9.9], "range": [2.3, 1.9, 1.6], "range_without_RPBE": [2.3, 1.9, 1.6]}}, "from_the_gas": {"about": "Of an ideal gas that is trapped at every collision, and then either leaves or takes this step, on 15 sites a nm².", "collisions_per_site_and_s_at_10_Pa": [4800.0, 4400.0, 4000.0], "log10_chance_per_collision": {"rev-vdW-DF2": [0.0, 0.0, 0.0], "r²SCAN+rVV10": [0.0, 0.0, 0.0], "optB88-vdW": [0.0, 0.0, 0.0], "RPBE": [0.0, 0.0, 0.0], "range": [0.0, 0.0, 0.0], "range_without_RPBE": [0.0, 0.0, 0.0]}}}, "in_rev-vdW-DF2": {"apart": {"SiI2*": "I to 1 Cu; Si to 3 Cu", "I*": "I to 3 Cu", "SiI*": "Si to 3 Cu"}, "along_the_path": {"before": {"eV_against_the_top_on_the_structures_mesh": 0.0, "parting_I1–Si2_Å": 2.68, "bonded": "I to 1 Cu; Si to 3 Cu"}, "top": {"eV_against_the_top_on_the_structures_mesh": 0.0, "parting_I1–Si2_Å": 2.68, "bonded": "I to 1 Cu; Si to 3 Cu"}, "after": {"eV_against_the_top_on_the_structures_mesh": -0.38, "parting_I1–Si2_Å": 4.69, "bonded": "I to 3 Cu; Si to 4 Cu"}}, "at_the_top": {"bonds_to_the_slab_Å": {"I1–Cu(s)": [2.71], "Si2–Cu(s)": [2.3, 2.31, 2.48]}, "own_bonds_Å": {"I1–Si2": 2.68, "Si2–I3": 2.49}, "bader_charge_e": 0.02, "bader_charges_e": {"I1": -0.29, "Si2": 0.71, "I3": -0.4}, "work_function_eV": {"clean": 5.02, "with_it": 4.93}, "d_band_centre_of_the_bonded_atoms_when_clean_eV": -2.44, "largest_move_of_a_slab_atom_Å": 0.09, "wavenumbers_cm-1": "10 16 22 35 64 98 161 218 390", "structure_Å": "I1 0.00 0.00 2.77; Si2 -0.15 -2.49 1.80; I3 -0.15 -3.92 3.84; Cu(s) -0.14 0.22 0.07; Cu(s) -0.15 -4.22 0.02; Cu(s) -1.51 -2.03 0.00; Cu(s) 1.21 -2.04 -0.01"}}, "notes": ["Another path has a saddle in rev-vdW-DF2, at +0.06 eV from this top.", "No barrier was sought between the gas and its adsorbed state."], "run_times": ["a search for a fragment's poses with the learned potential PET-MAD (67 atoms): 611 s on 16 vCPUs (AMD EPYC).", "a search for a step's saddles with the learned potential PET-MAD (67 atoms): 1,082 s on 16 vCPUs (AMD EPYC).", "rev-vdW-DF2 search for a saddle and its ends in our DFT code, with the learned potential PET-MAD choosing the steps (67 atoms): 1,204 s on 16 vCPUs (AMD EPYC).", "rev-vdW-DF2 relaxation of a slab in our DFT code (64 atoms): 33 s on 16 vCPUs (AMD EPYC).", "rev-vdW-DF2 single point on a slab in our DFT code, with a search for lower electronic states, 3 runs (64 to 67 atoms): 61 to 804 s each on 16 vCPUs (AMD EPYC, Intel Xeon).", "r²SCAN+rVV10 single point on a slab in our DFT code, with a search for lower electronic states, 2 runs (64 to 67 atoms): 156 to 313 s each on 16 vCPUs (AMD EPYC, Intel Xeon).", "optB88-vdW single point on a slab in our DFT code, with a search for lower electronic states, 2 runs (64 to 67 atoms): 47 to 51 s each on 16 vCPUs (AMD EPYC).", "RPBE single point on a slab in our DFT code, with a search for lower electronic states, 2 runs (64 to 67 atoms): 42 to 88 s each on 16 vCPUs (AMD EPYC, Intel Xeon).", "searches for saddles and their ends with a learned potential, and not DFT (67 atoms): 16 s on one shared H100.", "rev-vdW-DF2 force constants of an adsorbate by finite differences in our DFT code (67 atoms): 218 s on 16 vCPUs (AMD EPYC)."]}